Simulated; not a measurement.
{"formula": "Co2Ni4Pt3", "space_group": "C2/m", "property": "orbital make-up of the electronic states", "method": {"name": "r²SCAN, with Löwdin's projections of the states", "program": "our DFT code", "known_error": "In our tests on 61 crystals, our DFT code and VASP agreed within 0.05 eV on a centre and 1 point on a share nine times in ten, but another choice of orbitals often changes a share by 10 to 60% of itself, and typically moves a centre by 0.1 eV, or by 0.3 for an early metal's d and 0.7 for a metal's p."}, "notes": ["Our DFT code projects the states on free atoms' orbitals, made orthogonal by Löwdin's method, and our own script averages over energy, so counts and shares are approximate.", "A shell's centre is the mean energy of the middle 80% of its filled states, over all its element's atoms, and its marks are the means around their 10% and 90% points. Its count includes its share of the bonds, so a formally empty shell has one too.", "Energies are from the Fermi level, and states are counted down to −12 eV. A shell may have gaps between its marks, so its centre is a mean and needn't be a level. Weight in a distant band can pull a mark far out, and the centre too.", "Densities of states are of both spins, and are converged to about 5%, except beside narrow peaks and in dips. Those at the Fermi level are averaged over about 0.1 eV, so beside a steep edge they take in its tail.", "The rest of the states lies in shells that aren't named, such as most elements' outer s, or in no orbital, as between the atoms. Most metals' empty p shells aren't projected on, so their neighbours' counts and shares take in part of that weight.", "These states are calculated without spin–orbit coupling, which would split Pt 5d.", "The remaining notes are on the crystal's structure and ground state.", "r²SCAN puts the magnetic metals Cr, Fe and Co too low in energy beside many of their compounds, so one that has been made can seem unstable, most of all where that element is among its competing phases.", "r²SCAN can give a metal moments that are too large, or that the real one lacks, and can choose the wrong order."], "structure": {"cell": {"a": 11.031, "b": 3.596, "c": 5.895, "beta": 107.95}, "sites": [["Co", "4i", 0.3274, 0, 0.9968], ["Ni", "4i", 0.2193, 0, 0.328], ["Ni", "4i", 0.4394, 0, 0.6693], ["Pt", "2a", 0, 0, 0], ["Pt", "4i", 0.1165, 0, 0.6641]], "relaxed_in": "r²SCAN", "starting_structure": "a calculated one from the Alexandria database"}, "values": {"filled_shells": {"Co 3d": {"electrons_per_atom": 7.7, "centre_eV": -2.9, "lower_mark_eV": -5.3, "upper_mark_eV": -0.8}, "Ni 3d": {"electrons_per_atom": 8.8, "centre_eV": -2.14, "lower_mark_eV": -4.4, "upper_mark_eV": -0.7}, "Pt 5d": {"electrons_per_atom": 9.0, "centre_eV": -3.97, "lower_mark_eV": -6.1, "upper_mark_eV": -1.1}}, "states_at_the_fermi_level_per_eV_per_atom": 0.8, "mean_states_per_eV_per_atom_in_ranges_from_the_fermi_level": {"−1.5 to 0 eV": 1.5, "−0.3 to 0 eV": 0.81, "0 to 0.3 eV": 0.85, "0 to 1.5 eV": 0.78}, "shares_at_the_fermi_level_percent": {"Ni 3d": 45, "Co 3d": 28, "Pt 5d": 17, "the rest": 11}, "states_at_the_fermi_level_per_eV_per_atom_of_its_element": {"Co 3d": 0.99, "Ni 3d": 0.8, "Pt 5d": 0.41}}, "ground_state": {"method": "r²SCAN", "program": "our DFT code", "energy_above_hull_meV_per_atom": 10, "magnetic_order": "ferromagnetic"}, "notes_on_the_results": {"notes": ["Within 1.5 eV of the Fermi level the density of states, per eV and atom and averaged over about 0.1 eV, is highest (2.48) at −1.45 eV. It stays above half of that from −2.68 to −0.63 eV, which reaches beyond those 1.5 eV. Within 1.5 eV of the Fermi level it is lowest (0.31) at +1.40 eV."]}, "run_times": {"this_property": ["Our DFT code, r²SCAN single point with density of states (9 atoms, 700 k-points, 4,332-point k-mesh for the density of states, spin-polarised): 2.7 min on 16 vCPUs (AMD EPYC)."]}}